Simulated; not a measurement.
{"formula": "Rb5OIBr2", "space_group": "Immm", "property": "spin–orbit splittings at the band edges", "method": {"name": "r²SCAN with spin–orbit coupling", "program": "dft", "known_error": "In our tests on 11 semiconductors with no atom heavier than tellurium, r²SCAN's split-off energies were typically 5% under the measured ones (in Carrier and Wei, arXiv:cond-mat/0403409), while its gaps are usually too narrow, and its spin splittings have had only one test against measurement (Sakano et al., arXiv:1205.3005)."}, "notes": ["The bands, and so the gap, were made self-consistent with spin–orbit coupling, with no atom moved.", "The crystal has an inversion, which with time reversal keeps every level twofold, so no band's spins are split.", "The remaining notes are on the crystal's structure and ground state.", "The gap in r²SCAN+rVV10 is typically 20 to 30% too narrow, by our tests."], "values": {"r²SCAN_gap_without_the_coupling_eV": 1.3, "r²SCAN_gap_with_the_coupling_eV": 1.3, "valence_top_at": "Γ", "conduction_bottom_at": "Γ", "valence_spin_splitting_meV": 0, "valence_spin_splitting_coefficient_α_eV_Å": 0, "conduction_spin_splitting_meV": 0, "conduction_spin_splitting_coefficient_α_eV_Å": 0}, "structure": {"cell": {"a": 5.365, "b": 7.845, "c": 16.227}, "sites": [["Rb", "2a", 0, 0, 0], ["Rb", "8l", 0, 0.2652, 0.3777], ["O", "2b", 0, 0.5, 0.5], ["I", "2d", 0.5, 0, 0.5], ["Br", "4i", 0, 0, 0.2085]], "relaxed_in": "r²SCAN+rVV10", "starting_structure": "a calculated one from the Alexandria database"}, "ground_state": {"method": "r²SCAN+rVV10", "program": "dft", "energy_above_hull_meV_per_atom": 14, "magnetic_order": "none"}, "notes_on_the_results": {"notes": ["Without the coupling, neither edge is a threefold level that lies clear of the other bands, so no split-off energy is given."]}, "run_times": {"this_property": ["r²SCAN single point, 2 runs (9 atoms): 8 s (24 k-points) and 19 s (135 k-points) on 4 vCPUs (Intel Xeon).", "r²SCAN single point with band energies, 2 runs (9 atoms, 24 k-points): 11 s (bands at 4 k-points) and 19 s (bands at 47 k-points) on 4 vCPUs (Intel Xeon).", "r²SCAN+SOC single point with band energies (9 atoms, 24 k-points, with a search for the band edges over many further k-points): 13 s on 16 vCPUs (Intel Xeon).", "Together these used 7.3 vCPU-minutes."]}}